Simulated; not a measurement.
{"formula": "C2H3Cd2N3O5S", "space_group": "C2/c", "property": "Bader charges", "method": {"name": "r²SCAN+rVV10, with Bader's analysis of the density", "program": "our DFT code", "known_error": "In our tests on over 100 crystals, our DFT code's and VASP's mean charges of an element differed by 0.01 e in the median, and by about 0.3 e at most, in perchlorates, where our DFT code's match a calculation with all the electrons."}, "notes": ["Sites are numbered by element in the order of the structure's list, and are given only where an element's atoms differ by 0.05 e or more.", "A Bader charge is not an oxidation state: in a salt it's usually smaller, and in an alloy it also counts how the atoms share the space.", "Our own script averages the atoms' charges, and gives any maximum of the density on a bond between two like atoms of a non-metal or metalloid to those atoms.", "The remaining notes are on the crystal's structure and ground state.", "The gap in r²SCAN+rVV10 is typically 20 to 30% too narrow, by our tests."], "values": {"mean_charges_e": {"Cd": 1.4, "C": 1.06, "O": -1.37, "N": -0.99, "H": 0.28, "S": 4.06}, "charges_of_unlike_sites_e": {"O1": -1.41, "O2": -1.41, "O3": -1.21, "O4": -1.41, "O5": -1.41, "N1": -0.83, "N2": -0.82, "N3": -1.33, "H1": 0.58, "H2": 0.13, "H3": 0.14}, "mean_basin_volumes_Å3": {"Cd": 14.7, "C": 8.5, "O": 15.1, "N": 13.1, "H": 5.2, "S": 3.5}}, "structure": {"cell": {"a": 18.798, "b": 6.75, "c": 12.199, "beta": 110.74}, "sites": [["Cd", "8f", 0.0417, 0.1477, 0.3988], ["Cd", "8f", 0.1083, 0.4881, 0.7151], ["C", "8f", 0.221, 0.0668, 0.5571], ["C", "8f", 0.2285, 0.1617, 0.7252], ["O", "8f", 0.0186, 0.1703, 0.9555], ["O", "8f", 0.0213, 0.4966, 0.3862], ["O", "8f", 0.0738, 0.1914, 0.2386], ["O", "8f", 0.1032, 0.2519, 0.853], ["O", "8f", 0.1292, 0.381, 0.0488], ["N", "8f", 0.1545, 0.1488, 0.5453], ["N", "8f", 0.1593, 0.2102, 0.6545], ["N", "8f", 0.2304, 0.427, 0.3313], ["H", "8f", 0.1086, 0.0919, 0.231], ["H", "8f", 0.2339, 0.002, 0.4854], ["H", "8f", 0.25, 0.1927, 0.8179], ["S", "8f", 0.0696, 0.3261, 0.9378]], "relaxed_in": "r²SCAN+rVV10", "starting_structure": "a measured one from the Crystallography Open Database"}, "ground_state": {"method": "r²SCAN+rVV10", "program": "our DFT code", "energy_above_hull_meV_per_atom": 175, "magnetic_order": "none"}, "run_times": {"this_property": ["Our DFT code, r²SCAN+rVV10 single point with Bader charges (64 atoms, 60 k-points): 56 s on 16 vCPUs (AMD EPYC)."]}}